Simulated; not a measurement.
{"formula": "Ra2SrSe3", "space_group": "P-3m1", "property": "point defect", "of": {"defect": "Ra vacancy"}, "method": {"name": "r²SCAN+rVV10 supercell at one k-point, searched from several starting structures in PBEsol, corrected for its size, and set against HSE06's band edges", "program": "VASP 6.6.1, with our DFT code for the band edges and the permittivity, and pydefect 0.10.1 for the correction", "known_error": "This sort of defect wasn't checked systematically, but donors' levels deeper than 0.1 eV were 0.4 eV from measured ones on average, and anion vacancies' 0.6 eV, and localised holes were up to 0.8 eV too deep; formation energies were 0.5 eV off for Schottky and Frenkel pairs, nearly all in halides, and a like calculation of neutral oxygen vacancies was 0.8 eV off."}, "notes": ["Charges from +4 to −2 were calculated, in a supercell of 54 atoms whose images lie 14.0 Å apart. There, at one mean-value k-point, away from Γ, VASP relaxed 39 defect structures with PBEsol, and then, with r²SCAN+rVV10, the best at each charge that the defect held. A relaxation stops, often at its first step in the second functional, once it is predicted to gain under 4 meV more in the first or 8 meV in the second, and that gain is counted. One that runs out of steps may have up to 50 meV left. The size correction (after Kumagai and Oba) uses a static permittivity of 11.4 to 11.6 by axis.", "At a charge of 0 or above, the vacancy's holes can bond the anions around it in many ways. So further starting structures brought those anions together, or moved one towards the empty site. The most promising new structures, if any, were also relaxed in r²SCAN+rVV10, and count where it finds them clearly lower. A still lower one isn't ruled out.", "The remaining notes are on the crystal's structure and ground state.", "Nearly all the compounds of Ra from which the hull is built are copies of like elements' compounds, so a missing competing phase is likelier than usual.", "The gap in r²SCAN+rVV10 is typically 20 to 30% too narrow, by our tests.", "With spin–orbit coupling a gap in r²SCAN+rVV10 is usually too narrow, so it needn't be nearer the real one than the gap without."], "caution": "Some of these results are doubtful; see the notes after them.", "structure": {"cell": {"a": 4.67, "c": 11.512}, "sites": [["Ra", "2d", "1/3", "2/3", 0.3243], ["Sr", "1a", 0, 0, 0], ["Se", "1b", 0, 0, 0.5], ["Se", "2d", "1/3", "2/3", 0.8514]], "relaxed_in": "r²SCAN+rVV10", "starting_structure": "a guess, made by putting other elements into another crystal's structure, with its cell estimated from like compounds, by learned potentials and a fit to DFT's volumes"}, "values": {"host_band_gap_eV": 2.96, "stable_charges": [2, -1, -2], "transition_levels": [{"charges": "+2/-1", "above_valence_band_eV": null, "below_conduction_band_eV": null}, {"charges": "-1/-2", "above_valence_band_eV": 0.98, "below_conduction_band_eV": 1.98, "kind": "hole localised at the defect"}], "formation_energy_with_fermi_level_at_valence_band_top_eV": {"+4": 1.99, "+3": 1.7, "+2": 1.69, "+1": 2.38, "0": 3.25, "-1": 3.3, "-2": 4.28}, "formation_energy_with_fermi_level_in_mid_gap_eV": 1.32, "growth_for_these_energies": {"favours_the_defect": "most", "chemical_potentials_from_elements_at_0_K_eV": {"Ra": -4.32}, "in_equilibrium_with": ["the phases into which the crystal would decompose, in its place", "solid RaSe (structure by analogy)", "solid RaSe₃ (structure by analogy)"]}, "opposite_growth": {"chemical_potentials_from_elements_at_0_K_eV": {"Ra": 0.0}, "in_equilibrium_with": ["the phases into which the crystal would decompose, in its place", "elemental Ra"], "adds_to_formation_energy_eV": 4.32}, "unpaired_electrons": {"+2": 0, "-1": 1, "-2": 0}, "capture_of_a_carrier": {"charge_before": -1, "captures": "electron", "zero_phonon_line_eV": 1.98, "relaxation_energy_eV": 0.45, "mean_phonon_energy_meV": 13, "huang_rhys_factor": 35.5, "classical_barrier_to_nonradiative_capture_eV": 1.28, "emission_peak_if_radiative_eV": 1.53, "emission_width_at_300_K_eV": 0.36}}, "ground_state": {"method": "r²SCAN+rVV10", "program": "our DFT code", "energy_above_hull_meV_per_atom": 22, "magnetic_order": "none"}, "notes_on_the_results": {"notes": ["Aligned by the mean electrostatic potential, HSE06's valence-band top lies 0.33 eV below r²SCAN+rVV10's, and its conduction-band bottom 0.17 eV above r²SCAN+rVV10's, whose gap is 2.46 eV with the supercell's settings. These values leave out spin–orbit coupling, which narrows the ground state's gap by 0.14 eV. Unless it is said below, a deep level stays put while those edges move, so its depth changes by that edge's shift.", "The level (+2/−1) isn't settled, since if the localised hole comes out too deep, it comes out too near the valence band. The crossing (+2/−2) doesn't depend on that, and lies 0.65 eV above the valence-band top. At the level (−1/−2) the hole is localised on a single Se (one with 5 Ra neighbours). Its energy is taken from the orbital that it empties, in the distorted cell with that orbital filled, since r²SCAN would spread it out, and moves with the valence-band top from r²SCAN to HSE06.", "At a charge of −2, its 6 nearest Se (at first 3.37 Å away) move about 0.15 Å outwards. At a charge of +2, one Se atom nearby moves 3.1 Å, into the empty site, and then has 2 Se at 2.41 Å. At a charge of −1 the defect has the localised hole. 73% of its orbital is on one Se. The Se's 5 bonds to Ra, of 3.26 to 3.31 Å, lengthen by between 0.10 and 0.14 Å.", "At a charge of +4 it or the atoms near it can rearrange, but the best such structure that was found misses being stable by 0.30 eV where it comes nearest: one Se atom nearby moves 3.8 Å, into the empty site, and then has 3 Se at 2.40 to 2.44 Å.", "These energies put the crystal 22 meV per atom above its competing phases of other formulas, which is within the functional's error, so it is taken as level with them, which narrows the chemical potentials' range or fixes them.", "At a charge of −1 the defect can capture an electron from the conduction-band bottom, which frees 1.98 eV. The atoms then move, by 4.4 amu^½ Å in mass-weighted distance, and give 0.45 eV to phonons, so the emission peaks at 1.53 eV. Of that relaxation, 0.19 eV is the correction for the cell's size, mostly for the ions' polarisation beyond it. The motion and its forces are only those within the cell. By the forces that set off that motion, the phonons' mean energy is 13 meV, and so the Huang–Rhys factor is 36. That makes the band 0.18 eV wide at half its height in the cold, and 0.36 eV at 300 K. The two states' parabolas cross 1.3 eV up, which is the classical barrier to capture without light. Any error in HSE06's gap passes into these energies. Stiff modes rule the phonons' mean energy, so the Huang–Rhys factor is a lower bound. In our tests in GaN, this method's emission peaks were 0.15 to 0.9 eV too low.", "These numbers aren't settled, and are only for information. Counted from the valence-band top, the runs put the level (+2/−1) at 0.54 eV.", "With the Fermi level less than 0.82 eV below the conduction-band bottom its energy is below zero, so it would form until it had pushed the Fermi level back.", "The size correction reaches 1.7 eV, so the energy at a charge of +4 is less sure. Only the nearest neighbours are listed, so longer bonds may be left out. HSE06 often makes so wide a gap too narrow, by a few tenths of an eV or, in the widest, by over 2 eV, so levels may lie further from one edge or both than is given, and one just inside the true gap may be missed. The edges' error also passes into the formation energies of charged states, and of those with a shallow or localised carrier."]}, "run_times": {"this_property": ["Our DFT code, r²SCAN single point, 2 runs (6 atoms): 9 s (50 k-points) and 15 s (243 k-points) on 4 vCPUs (Intel Xeon).", "Our DFT code, r²SCAN single point with band energies, 3 runs (6 atoms): from 8 s (72 k-points, bands at 4 k-points) to 17 s (50 k-points, bands at 52 k-points) on 4 vCPUs (Intel Xeon), summing to 38 s.", "Our DFT code, HSE06 single point with band energies (6 atoms, 50 k-points, bands at 1 k-point): 1.7 min on 16 vCPUs (Intel Xeon).", "Our DFT code, r²SCAN DFPT Γ-point phonons, permittivity and Born charges with their ground state (6 atoms, 72 k-points, 72-point k-mesh for the field's response in a reduced basis, 400-point k-mesh for the sum of the electric susceptibility): 3.1 min on 16 vCPUs (Intel Xeon).", "pydefect, finite-size charge corrections, 45 runs: 1 to 3 s each on 4 vCPUs, summing to 1.8 min.", "Its runs, timed or not, include those on the perfect crystal, and any on an element, but not those behind its hull of competing phases."]}}